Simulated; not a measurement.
{"material": "amorphous SiO₂/largely crystalline HfO₂ with an oxide layer of 75% Eu and 25% La", "family": "dipole layers between amorphous silica and largely crystalline hafnia", "design": {"dopant": "Eu", "codopant": "La", "share": 25}, "added_cations_1e14_per_cm2": {"Eu": 5.44, "La": 1.81}, "method": "Learned potentials made this structure. NEP89 quenched the two films, and PET-MAD relaxed them, and then, with every mass set to 25 u, melted the middle of the stack at 5000 K, held it at 3200 K for 4.5 ps, cooled it to 1400 K in 9 ps and then to 100 K, and relaxed it. r²SCAN in VASP at 420 eV (PAW, Γ point, dipole correction) then relaxed it for up to 12 steps, towards 0.12 eV/Å. Atoms tagged 0 stayed where the potentials put them, and those tagged 2 moved as one body. A threshold shift is the vacuum step of a blank, which is the same stack with a layer of HfO₂, less this stack's. The learned potential is poor for open 4f shells, so it melted Y in place of Eu, and only the DFT relaxation tells the two apart. There Eu is trivalent, with its 4f electrons held in the core, so their levels are left out of the gap. Our DFT code has no PAW file of Eu, Gd or Yb with 4f in the core, so VASP calculated these cells. The undoped ones are our DFT code's.", "check_against_measurements": "This method missed its check: for six elements, differences between mean shifts were 0.32 V off, where 0.25 was allowed and predicting no change gives 0.44. That supports a large change's direction, and not its size. The other quantities are unchecked. No measured shift was compared for Eu.", "limits": "There is no silicon channel, gate metal or fixed charge, and the layer was put at the interface by hand. The potentials have no explicit long-range electrostatics. PET-MAD's energies favour large dipoles more than r²SCAN's do, so it probably exaggerates differences between layers. The slab's free faces can set its gap. The melt's height is fixed by an assumed volume for each oxide, which the added thickness mostly repeats.", "note": "This is one small glass. Its step scatters from glass to glass by 0.6 to 1.2 V, depending on the layer, so only the mean of many is a prediction. A state's shares are of its weight inside VASP's PAW spheres, and another division would give other shares.", "zero_of_the_shifts": "The blank only adds HfO₂ to HfO₂, which should shift nothing, yet its vacuum step lies 0.26 ± 0.05 V from that of the stack with no layer, for an unknown cause. So the zero of these shifts is unsure by about that much, and those from the blank were mostly more negative than the measured ones.", "threshold_shift_of_all_cells_V": {"mean": -0.453, "standard_error": 0.068, "cells": 128, "mean_from_the_stack_with_no_layer": -0.188}, "r2SCAN": {"vacuum_step_hafnia_less_silica_eV": -1.752, "slab_gap_eV": 3.183, "highest_filled_state_shares": {"O": 0.98, "Si": 0.02, "Hf": 0.0, "Eu": 0.0, "La": 0.0}, "lowest_empty_state_shares": {"O": 0.15, "Si": 0.0, "Hf": 0.85, "Eu": 0.0, "La": 0.0}, "threshold_shift_V": -0.192, "largest_force_left_eV_per_angstrom": 0.172, "dopants": {"Eu": {"effective_coordination_number": 4.95, "oxygen_bond_angstrom": 2.302, "share_of_its_oxygens_on_Si": 0.68, "share_of_its_oxygens_on_Hf": 0.36}, "La": {"effective_coordination_number": 5.46, "oxygen_bond_angstrom": 2.421, "share_of_its_oxygens_on_Si": 0.55, "share_of_its_oxygens_on_Hf": 0.36}}, "Si_O_Si_bridges": 40, "oxygens_on_one_Si": 16, "O_O_bonds": 0}, "structure_from_the_learned_potentials": {"cell_angstrom": [10.5, 10.5, 29.0], "elements": "O O O O O Si Si O Si Si Si Si O O O O O O Si O O O Si O Si Si O Si Si O O O O O O Si O O O O Si O O O O Si Si Si O O O Si Si Si O O O O O O O Si O O O Si O O Si Si O O Hf Hf O Hf Hf O Hf O O O O O Hf O O O O Hf O O Hf Hf Hf Hf Hf O Hf O O Hf Hf O O O O O O O O Hf O O Hf O Hf O O O O O Hf O O Hf O O O O O Hf O O O O Hf O Hf O O O Hf O O O O Eu O La O O Eu Eu O O O O O La O Eu Eu Eu", "tags": "11100010101011010011110001001100010111001110101101010011110111000111000021212112221112111112212111112221211122222222222121111112212221112112122211111111111111111111", "positions_angstrom": [[7.398, 0.569, 9.74], [9.994, 6.729, 10.579], [0.082, 8.211, 12.435], [3.056, 2.138, 5.172], [9.836, 2.84, 7.464], [6.588, 8.017, 8.421], [8.802, 5.591, 15.354], [6.633, 6.939, 7.217], [4.169, 7.012, 9.616], [5.746, 5.693, 6.729], [6.472, 0.999, 13.326], [9.728, 3.36, 5.91], [9.589, 2.177, 11.942], [3.178, 9.006, 14.492], [7.892, 8.933, 8.266], [2.243, 10.373, 10.856], [4.562, 0.267, 6.339], [6.863, 2.815, 7.404], [9.45, 8.152, 11.272], [1.71, 2.484, 11.654], [5.423, 6.156, 16.507], [5.862, 7.23, 9.707], [1.737, 2.535, 6.005], [1.404, 1.349, 7.081], [3.181, 6.99, 6.584], [9.825, 5.404, 9.533], [0.522, 5.616, 8.414], [4.098, 9.515, 7.206], [9.34, 1.621, 13.465], [4.802, 0.195, 10.168], [2.936, 9.624, 8.357], [5.341, 8.984, 8.095], [10.031, 4.957, 6.035], [0.166, 0.868, 13.983], [1.696, 6.51, 6.183], [0.28, 2.69, 10.947], [3.79, 8.332, 10.537], [2.556, 6.321, 12.923], [3.284, 7.019, 8.219], [5.412, 4.876, 8.09], [3.398, 9.852, 9.934], [0.351, 1.829, 9.596], [8.389, 5.081, 9.116], [1.871, 3.975, 6.774], [2.981, 1.665, 13.809], [6.883, 3.196, 5.81], [3.796, 5.529, 12.178], [2.474, 2.976, 13.015], [3.531, 8.483, 6.083], [0.071, 4.317, 10.707], [0.426, 2.668, 5.049], [6.606, 6.519, 15.481], [5.512, 3.273, 8.205], [0.095, 1.511, 8.037], [9.807, 5.904, 14.211], [7.945, 8.036, 11.823], [3.784, 5.745, 10.552], [7.254, 5.123, 14.889], [6.562, 4.777, 5.68], [6.065, 1.894, 14.613], [6.283, 1.657, 11.873], [8.582, 10.14, 9.1], [9.449, 0.382, 7.939], [4.343, 6.039, 6.004], [8.344, 2.953, 5.202], [6.032, 1.253, 10.333], [5.605, 2.66, 9.674], [5.029, 6.27, 12.894], [0.892, 5.282, 6.875], [4.426, 1.811, 5.962], [4.299, 2.592, 7.386], [5.72, 2.302, 5.114], [7.44, 1.86, 23.52], [0.487, 2.854, 19.822], [2.187, 0.716, 23.94], [0.457, 8.135, 19.767], [3.939, 1.866, 23.52], [5.752, 9.506, 20.213], [9.24, 0.284, 18.542], [2.184, 5.97, 23.948], [0.436, 3.12, 21.941], [9.187, 8.409, 23.889], [7.533, 6.434, 18.428], [5.617, 10.127, 13.393], [3.902, 2.938, 19.808], [5.692, 0.716, 23.943], [7.363, 1.366, 18.327], [7.692, 9.22, 18.14], [4.034, 1.558, 18.22], [7.379, 2.784, 19.852], [2.2, 1.722, 19.931], [0.434, 5.645, 22.133], [3.934, 7.12, 23.518], [2.174, 0.322, 18.394], [9.187, 9.777, 22.411], [5.762, 5.369, 18.489], [7.508, 8.032, 19.779], [5.744, 4.294, 20.276], [9.298, 5.476, 18.58], [6.078, 7.8, 14.654], [9.184, 5.968, 23.951], [0.436, 1.862, 23.521], [5.688, 9.781, 22.415], [5.636, 1.756, 20.127], [5.686, 5.972, 23.947], [0.597, 4.109, 18.216], [9.167, 9.499, 20.241], [2.165, 4.248, 20.287], [7.439, 0.394, 22.123], [5.686, 3.158, 23.895], [9.188, 3.154, 23.903], [2.186, 9.783, 22.411], [2.184, 8.411, 23.884], [0.436, 8.371, 21.931], [7.437, 7.117, 23.52], [0.436, 0.398, 22.125], [9.186, 4.527, 22.428], [7.446, 3.117, 21.942], [5.683, 8.412, 23.89], [2.162, 9.51, 20.284], [3.938, 8.372, 21.931], [2.517, 6.085, 16.479], [2.088, 5.505, 18.28], [3.924, 4.435, 18.352], [3.864, 9.483, 18.259], [5.588, 0.304, 18.578], [0.39, 1.545, 18.154], [7.442, 8.366, 21.933], [3.936, 5.644, 22.134], [5.869, 10.476, 16.542], [3.94, 0.398, 22.127], [5.687, 4.532, 22.425], [2.189, 3.157, 23.895], [9.198, 1.734, 20.015], [9.17, 4.243, 20.177], [9.241, 6.991, 20.113], [0.435, 7.119, 23.517], [9.038, 2.754, 14.586], [3.904, 8.304, 19.871], [9.186, 0.711, 23.941], [0.334, 6.694, 18.247], [7.439, 5.644, 22.134], [2.184, 4.53, 22.424], [3.939, 3.12, 21.938], [0.453, 9.523, 18.31], [3.697, 3.954, 12.52], [9.506, 9.454, 10.258], [7.523, 2.493, 16.208], [8.876, 0.621, 16.446], [1.644, 9.916, 12.934], [2.391, 7.02, 19.617], [8.066, 0.564, 13.481], [5.939, 8.177, 12.343], [3.638, 6.961, 14.932], [8.138, 7.074, 15.929], [1.382, 3.836, 13.852], [5.459, 7.029, 19.617], [2.242, 0.739, 16.411], [7.123, 3.868, 18.087], [0.72, 2.4, 15.83], [9.218, 4.662, 16.587], [7.622, 9.417, 15.943], [0.501, 5.788, 12.561], [4.115, 0.371, 15.242]]}, "structure_after_r2SCAN": {"cell_angstrom": [10.5, 10.5, 29.0], "elements": "O O O O O Si Si O Si Si Si Si O O O O O O Si O O O Si O Si Si O Si Si O O O O O O Si O O O O Si O O O O Si Si Si O O O Si Si Si O O O O O O O Si O O O Si O O Si Si O O Hf Hf O Hf Hf O Hf O O O O O Hf O O O O Hf O O Hf Hf Hf Hf Hf O Hf O O Hf Hf O O O O O O O O Hf O O Hf O Hf O O O O O Hf O O Hf O O O O O Hf O O O O Hf O Hf O O O Hf O O O O Eu O La O O Eu Eu O O O O O La O Eu Eu Eu", "tags": "11100010101011010011110001001100010111001110101101010011110111000111000021212112221112111112212111112221211122222222222121111112212221112112122211111111111111111111", "positions_angstrom": [[7.39, 0.576, 9.696], [9.925, 6.764, 10.505], [0.068, 8.206, 12.386], [3.056, 2.138, 5.172], [9.836, 2.84, 7.464], [6.588, 8.017, 8.421], [8.858, 5.637, 15.287], [6.633, 6.939, 7.217], [4.163, 7.014, 9.607], [5.746, 5.693, 6.729], [6.398, 1.092, 13.284], [9.728, 3.36, 5.91], [9.522, 2.145, 11.868], [3.191, 9.055, 14.453], [7.892, 8.933, 8.266], [2.252, 10.426, 10.864], [4.562, 0.267, 6.339], [6.863, 2.815, 7.404], [9.436, 8.182, 11.224], [1.623, 2.723, 11.606], [5.516, 6.201, 16.416], [5.85, 7.252, 9.714], [1.737, 2.535, 6.005], [1.404, 1.349, 7.081], [3.181, 6.99, 6.584], [9.732, 5.465, 9.438], [0.522, 5.616, 8.414], [4.098, 9.515, 7.206], [9.296, 1.661, 13.411], [4.826, 0.157, 10.19], [2.936, 9.624, 8.357], [5.341, 8.984, 8.095], [10.031, 4.957, 6.035], [0.099, 0.87, 13.919], [1.696, 6.51, 6.183], [0.188, 2.734, 10.887], [3.755, 8.335, 10.523], [2.584, 6.326, 12.854], [3.284, 7.019, 8.219], [5.412, 4.876, 8.09], [3.386, 9.868, 9.936], [0.362, 1.825, 9.585], [8.302, 5.278, 8.922], [1.871, 3.975, 6.774], [2.956, 1.598, 13.632], [6.883, 3.196, 5.81], [3.837, 5.516, 12.151], [2.472, 2.988, 12.981], [3.531, 8.483, 6.083], [-0.162, 4.318, 10.602], [0.426, 2.668, 5.049], [6.674, 6.604, 15.371], [5.512, 3.273, 8.205], [0.095, 1.511, 8.037], [9.951, 5.961, 14.234], [7.932, 8.118, 11.78], [3.804, 5.735, 10.528], [7.325, 5.224, 14.738], [6.562, 4.777, 5.68], [5.938, 2.069, 14.479], [6.34, 1.694, 11.81], [8.578, 10.146, 9.082], [9.449, 0.382, 7.939], [4.343, 6.039, 6.004], [8.344, 2.953, 5.202], [6.034, 1.249, 10.301], [5.577, 2.651, 9.664], [5.063, 6.271, 12.865], [0.892, 5.282, 6.875], [4.426, 1.811, 5.962], [4.299, 2.592, 7.386], [5.72, 2.302, 5.114], [7.516, 1.927, 23.368], [0.552, 2.923, 19.712], [2.263, 0.784, 23.787], [0.539, 8.205, 19.629], [4.015, 1.934, 23.367], [5.823, 9.588, 20.071], [9.31, 0.367, 18.466], [2.26, 6.038, 23.795], [0.512, 3.187, 21.789], [9.263, 8.477, 23.737], [7.596, 6.464, 18.355], [5.57, 10.214, 13.358], [3.979, 3.005, 19.671], [5.767, 0.784, 23.791], [7.455, 1.392, 18.3], [7.803, 9.267, 18.0], [4.11, 1.641, 18.061], [7.44, 2.856, 19.736], [2.294, 1.814, 19.808], [0.51, 5.713, 21.98], [4.01, 7.188, 23.365], [2.222, 0.399, 18.3], [9.263, 9.845, 22.258], [5.815, 5.439, 18.378], [7.576, 8.102, 19.629], [5.817, 4.374, 20.162], [9.379, 5.559, 18.479], [6.142, 7.901, 14.58], [9.26, 6.036, 23.798], [0.512, 1.93, 23.368], [5.764, 9.848, 22.262], [5.685, 1.833, 19.994], [5.762, 6.04, 23.794], [0.642, 4.172, 18.112], [9.239, 9.575, 20.12], [2.228, 4.327, 20.157], [7.515, 0.462, 21.97], [5.762, 3.226, 23.742], [9.264, 3.222, 23.75], [2.262, 9.851, 22.259], [2.259, 8.479, 23.731], [0.512, 8.439, 21.778], [7.513, 7.184, 23.367], [0.512, 0.466, 21.972], [9.262, 4.594, 22.276], [7.522, 3.185, 21.789], [5.759, 8.48, 23.737], [2.253, 9.6, 20.139], [4.013, 8.44, 21.779], [2.56, 6.062, 16.425], [2.149, 5.552, 18.223], [3.993, 4.504, 18.256], [3.957, 9.576, 18.093], [5.658, 0.401, 18.462], [0.465, 1.594, 18.126], [7.517, 8.434, 21.781], [4.012, 5.712, 21.982], [6.067, 10.708, 16.43], [4.016, 0.466, 21.975], [5.763, 4.6, 22.272], [2.264, 3.225, 23.742], [9.269, 1.829, 19.924], [9.232, 4.324, 20.055], [9.318, 7.088, 19.964], [0.511, 7.186, 23.364], [9.022, 2.856, 14.465], [3.984, 8.395, 19.724], [9.261, 0.779, 23.788], [0.421, 6.752, 18.151], [7.515, 5.712, 21.981], [2.26, 4.598, 22.271], [4.014, 3.187, 21.785], [0.526, 9.586, 18.194], [3.72, 3.948, 12.513], [9.523, 9.492, 10.236], [7.451, 2.531, 16.114], [9.028, 0.785, 16.396], [1.626, 9.91, 12.945], [2.476, 7.121, 19.484], [7.988, 0.637, 13.566], [5.872, 8.262, 12.234], [3.668, 6.984, 14.869], [8.208, 7.126, 15.859], [1.448, 3.816, 13.927], [5.512, 7.124, 19.458], [2.199, 0.822, 16.34], [7.098, 3.896, 17.978], [0.622, 2.46, 15.806], [9.205, 4.69, 16.531], [7.784, 9.535, 15.741], [0.512, 5.785, 12.456], [4.118, 0.464, 15.236]]}, "run_times": ["melt and quench of 2 cells with the learned potential PET-MAD, 64 runs (164 atoms): 1,841 to 7,386 s each on 4 vCPUs (AMD EPYC, Intel Xeon).", "r²SCAN relaxation in VASP, 128 runs (164 atoms): 1,684 to 7,032 s each on 16 vCPUs (AMD EPYC, Intel Xeon).", "HSE06 single point in VASP, 4 runs (164 atoms): 1,469 to 5,395 s each on 16 vCPUs (AMD EPYC, Intel Xeon)."]}